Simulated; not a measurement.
{"formula": "Ra6EuCl2F12", "space_group": "P-6", "property": "Mössbauer parameters", "of": {"nucleus": "151Eu"}, "method": {"name": "r²SCAN", "program": "dft", "known_error": "In our tests its isomer shifts missed 26 measured ones by 1.3 mm/s on average, of a range of 14."}, "notes": ["The parameters are for atoms at rest. Velocities are for the γ ray of 21.54 keV. The coupling is eQVzz, for the ground level's tabulated quadrupole moment Q of +903 mb (Stone, IAEA, INDC(NDS)-0833, 2021).", "The isomer shift is against EuF₃, from the density at the nucleus by a straight line that is fitted to the measured shifts of 26 sites. It spreads the shifts of Eu(II) about half as widely again as they are measured. For Eu(III) it has held only in oxides and a fluoride. Beside Cl and Br, r²SCAN left that ion partly divalent, and its shift 4 mm/s too low. We haven't compared this nucleus's calculated couplings with measured ones.", "Spin–orbit coupling is left out, which can move the gradients at and beside Eu. In our tests it moved some heavy elements' by next to nothing, and Bi's in Bi₂Se₃ by over half.", "The gradients are those of the magnetic state, whose order, uneven filling of the orbitals or slight distortion can give a site a gradient or an asymmetry that the structure's symmetry forbids.", "The remaining notes are on the crystal's structure and ground state.", "Nearly all the compounds of Ra from which the hull is built are copies of like elements' compounds, so a missing competing phase is likelier than usual.", "r²SCAN can make the volume of a compound of divalent Eu 5% too small.", "r²SCAN puts europium's filled 4f states too high, so the real gap may be much wider than r²SCAN's.", "With spin–orbit coupling a gap in r²SCAN is usually too narrow, so it needn't be nearer the real one than the gap without.", "r²SCAN can choose the wrong magnetic order, or give one to a crystal that really has none."], "caution": "The crystal's structure or ground state is in some doubt; see the notes after the results.", "values": {"sites": {"Eu": {"isomer_shift_mm_per_s": -15.0, "quadrupole_coupling_mm_per_s": 15.25, "Vzz_1e21_V_per_m2": 12.1, "asymmetry": 0, "Vzz_axis": "along c"}}}, "structure": {"cell": {"a": 10.816, "c": 4.267}, "sites": [["Ra", "3j", 0.4027, 0.1094, 0], ["Ra", "3k", 0.1109, 0.7146, 0.5], ["Eu", "1a", 0, 0, 0], ["Cl", "1c", "1/3", "2/3", 0], ["Cl", "1f", "2/3", "1/3", 0.5], ["F", "3j", 0.1173, 0.2554, 0], ["F", "3j", 0.4333, 0.3731, 0], ["F", "3k", 0.0506, 0.4339, 0.5], ["F", "3k", 0.2036, 0.1078, 0.5]], "relaxed_in": "r²SCAN", "starting_structure": "a guess, made by putting other elements into another crystal's structure, with its cell estimated from like compounds, by learned potentials and a fit to DFT's volumes"}, "ground_state": {"method": "r²SCAN", "program": "dft", "energy_above_hull_meV_per_atom": 16, "magnetic_order": "ferromagnetic", "kind_of_order_is_decided_in_this_method": false}, "notes_on_the_results": {"notes": ["No hyperfine field is given, since in our tests at Eu and Gd its contact part was 3 to 8 times the whole measured field.", "The remaining notes are on the crystal's structure and ground state.", "The magnetic order is undecided, since the lowest states are too close to rank with confidence."]}, "run_times": {"this_property": ["r²SCAN single point with electric field gradients (21 atoms, 144 k-points, spin-polarised): 46 s on 16 vCPUs (AMD EPYC)."]}}